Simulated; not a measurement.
{"formula": "Nb2PdTe5", "space_group": "C2/m", "property": "electric field gradients and quadrupole couplings", "method": {"name": "r²SCAN+rVV10", "program": "our DFT code", "known_error": "In our tests on 74 crystals, 83 quadrupole couplings of various elements lay typically 10% from the measured ones, and within 25% four times in five, though small ones can be far off."}, "notes": ["The gradients are for atoms at rest. Vzz is the tensor's principal value of largest size. A coupling is the size of eQVzz/h, for the isotope's tabulated quadrupole moment Q (Stone, IAEA, INDC(NDS)-0833, 2021). A site's number counts its element's sites in the structure's order.", "Spin–orbit coupling is left out, which can move the gradients at and beside Te. In our tests it moved some heavy elements' by next to nothing, and Bi's in Bi₂Se₃ by over half."], "caution": "Some of these results are doubtful; see the notes after them.", "structure": {"cell": {"a": 13.805, "b": 3.647, "c": 16.569, "beta": 100.18}, "sites": [["Pd", "2a", 0, 0, 0], ["Pd", "2c", 0, 0, 0.5], ["Nb", "4i", 0.1494, 0, 0.3767], ["Nb", "4i", 0.4246, 0, 0.8202], ["Te", "4i", 0.0773, 0, 0.868], ["Te", "4i", 0.1738, 0, 0.0937], ["Te", "4i", 0.2484, 0, 0.7081], ["Te", "4i", 0.3496, 0, 0.4882], ["Te", "4i", 0.4969, 0, 0.3229]], "relaxed_in": "r²SCAN+rVV10", "starting_structure": "a guess, made by putting other elements into another crystal's structure, and relaxing or resizing it with learned potentials"}, "values": {"sites": {"Pd1": {"Vzz_1e21_V_per_m2": 1.09, "asymmetry": 0.44, "isotope": "105Pd", "quadrupole_coupling_size_MHz": 17.3, "highest_NQR_line_MHz": 5.02}, "Pd2": {"Vzz_1e21_V_per_m2": 1.41, "asymmetry": 0.87, "isotope": "105Pd", "quadrupole_coupling_size_MHz": 22.5, "highest_NQR_line_MHz": 6.07}, "Nb1": {"Vzz_1e21_V_per_m2": 2.33, "asymmetry": 0.16, "Vzz_axis": "along b", "isotope": "93Nb", "quadrupole_coupling_size_MHz": 18.0, "highest_NQR_line_MHz": 3.0}, "Nb2": {"Vzz_1e21_V_per_m2": 7.13, "asymmetry": 0.89, "Vzz_axis": "at 43° to its shortest bond (to Te)", "isotope": "93Nb", "quadrupole_coupling_size_MHz": 55.2, "highest_NQR_line_MHz": 8.59}, "Te1": {"Vzz_1e21_V_per_m2": 18.6, "asymmetry": 0.73}, "Te2": {"Vzz_1e21_V_per_m2": 19.6, "asymmetry": 0.71}, "Te3": {"Vzz_1e21_V_per_m2": -14.6, "asymmetry": 0.69}, "Te4": {"Vzz_1e21_V_per_m2": -13.7, "asymmetry": 0.99}, "Te5": {"Vzz_1e21_V_per_m2": -8.96, "asymmetry": 0.76}}}, "ground_state": {"method": "r²SCAN+rVV10", "program": "our DFT code", "energy_above_hull_meV_per_atom": 18, "magnetic_order": "none"}, "notes_on_the_results": {"notes": ["By Löwdin's projections, Nb1's d orbitals hold 4.40 electrons, and dxy + dx²−y² − (dxz + dyz)/2 − dz² is +0.18, with z along the axis of Vzz; Nb2's d orbitals hold 4.30 electrons, and dxy + dx²−y² − (dxz + dyz)/2 − dz² is +0.22, with z along the axis of Vzz. These counts move charge from anions to cations, so they compare only between sites with like neighbours, and to about 0.03 electron. A positive imbalance makes Vzz more positive, but uneven p orbitals, which aren't counted, often outweigh it.", "The gradient at Pd1 and Pd2 is what is left of large parts that cancel. In our repeats of gradients over 0.3 × 10²¹ V/m² that passed our other checks, our DFT code's and VASP's sizes differed by over a quarter at 3 of 36 sites of Pd and 12 of 55 of Pt.", "At Pd1, Pd2, Te1, Te2, Te3, Te4 and Te5, a coarser mesh of k-points may change the gradient by up to a quarter, or by 0.04 × 10²¹ V/m² where it is small.", "Where the asymmetry is near 1, Vzz's sign and axis say little."]}, "run_times": {"this_property": ["Our DFT code, r²SCAN+rVV10 single point with electric field gradients, 2 runs (16 atoms): 25 s (225 k-points) and 54 s (500 k-points) on 16 vCPUs (Intel Xeon).", "Our DFT code, r²SCAN+rVV10 single point (16 atoms, 225 k-points): 57 s on 16 vCPUs (Intel Xeon).", "Together these used 36 vCPU-minutes."]}}